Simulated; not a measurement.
{"formula": "ScCoP", "space_group": "P2_1/m", "property": "relaxed structure and formation energy", "method": {"name": "r²SCAN", "program": "dft", "known_error": "On magnetic metals in our tests, it missed measured formation enthalpies by 0.08 eV per atom and volumes by 2% on average. Its competing phases and elements may have used any of our builds. Put on one zero, their energies agreed within 0.13 meV per atom in nine of ten, but about one magnetic run in fifty ended in another state."}, "notes": ["A learned potential took the relaxation's first steps, and DFT finished it. No distortion of lower symmetry was looked for, except any that an order of spins or orbitals brings, so the crystal may be unstable against one.", "The hull is built from a list of measured and predicted phases of these elements, in the same method. Most of those were relaxed by a learned potential and then loosely by DFT, which in a few left the potential's cell as it was.", "In our tests the cohesive energies of 22 transition metals missed by 0.4 eV per atom on average, and a compound carries its elements' errors in proportion.", "The states at the Fermi level are averaged over about 0.1 eV.", "A label such as Sc1 counts that element's sites, in the structure's order.", "The formation energy is relative to hcp Sc (ferromagnetic in r²SCAN, unlike the real metal; the moments lower that metal by about 40 meV per Sc atom), ferromagnetic fcc Co (lower in r²SCAN than its usual form) and black P (measured enthalpies usually start from red P or else from white P, which lies higher).", "r²SCAN puts the magnetic metals Cr, Fe and Co too low in energy beside many of their compounds, so one that has been made can seem unstable, most of all where that element is among its competing phases. In our tests, the formation energies of CoSb, Co₂P, Zr₂Co, HfCo₂, FeGe, FeSi and Cr₃Si lay about 0.1 to 0.2 eV per atom above measured ones, but those of Pt's alloys with Cr or Fe (CrPt₃, FePt, FePt₃ and Fe₃Pt) lay about as far below.", "r²SCAN can give a metal moments that are too large, or that the real one lacks, and can choose the wrong order."], "values": {"formation_energy_eV_per_atom": -1.124, "energy_above_hull_meV_per_atom": 25, "cohesive_energy_eV_per_atom": 5.17, "band_gap_eV": 0.0, "states_at_fermi_level_per_eV_per_atom": 0.38, "unenhanced_sommerfeld_coefficient_mJ_per_K2_per_mol_of_atoms": 0.91, "density_g_per_cm3": 5.46, "volume_Å3_per_atom": 13.68, "magnetic_order": "ferromagnetic", "kind_of_order_is_decided_in_this_method": true, "net_moment_μB_per_formula_unit": 0.76, "dimensions_of_bonding": 3, "is_polar": false, "nearest_neighbours_Å": {"Co–P": 2.26, "Sc–P": 2.57}, "neighbours": {"Sc1": "5 P (1 at 2.57, 2 at 2.63 and 2 at 2.65 Å), 7 Co at 2.71 to 2.97 Å and 3 Sc (1 at 3.20 and 2 at 3.21 Å) [1 more P at 3.27 Å]", "Sc2": "5 P (2 at 2.64, 2 at 2.66 and 1 at 2.70 Å), 5 Co (2 at 2.78, 1 at 2.84 and 2 at 2.96 Å) and 5 Sc (2 at 3.21, 2 at 3.26 and 1 at 3.30 Å) [1 more P at 3.50 Å]", "Sc3": "5 P (2 at 2.65, 2 at 2.68 and 1 at 2.70 Å), 6 Co (2 at 2.77, 1 at 2.81 and 3 at 3.01 Å) and 4 Sc (2 at 3.17, 1 at 3.20 and 1 at 3.30 Å) [1 more P at 3.51 Å]", "Co1": "4 P (1 at 2.31, 2 at 2.37 and 1 at 2.39 Å), 3 Co (1 at 2.56 and 2 at 2.64 Å) and 5 Sc (2 at 2.77, 1 at 2.81 and 2 at 2.91 Å) [CoP₄ tetrahedron, angles 102 to 114°]", "Co2": "4 P (2 at 2.26, 1 at 2.32 and 1 at 2.38 Å), 6 Sc at 2.71 to 2.96 Å and 2 Co at 2.76 Å [CoP₄ tetrahedron, angles 100 to 116°]", "Co3": "4 P (2 at 2.36, 1 at 2.38 and 1 at 2.48 Å), 1 Co at 2.56 Å and 7 Sc (2 at 2.78, 2 at 2.97 and 3 at 3.01 Å) [CoP₄ tetrahedron, angles 97 to 115°]", "P1": "5 Co (1 at 2.31, 2 at 2.36 and 2 at 2.37 Å) and 4 Sc (1 at 2.57, 2 at 2.68 and 1 at 2.70 Å)", "P2": "3 Co (2 at 2.38 and 1 at 2.39 Å) and 6 Sc (2 at 2.63, 2 at 2.64 and 2 at 2.65 Å)", "P3": "4 Co (2 at 2.26, 1 at 2.32 and 1 at 2.48 Å) and 5 Sc (2 at 2.65, 2 at 2.66 and 1 at 2.70 Å)"}, "lowest_mixture_of_other_formulas": [{"formula": "ScP", "space_group": "Fm-3m", "share_of_atoms": 0.667, "formation_energy_eV_per_atom": -1.693, "structure_is_from": "the Materials Project"}, {"formula": "Co", "share_of_atoms": 0.333}], "energy_above_that_mixture_meV_per_atom": 4}, "structure": {"cell": {"a": 6.209, "b": 3.727, "c": 10.645, "beta": 89.93}, "sites": [["Sc", "2e", 0.0108, 0.25, 0.2026], ["Sc", "2e", 0.5108, 0.25, 0.1256], ["Sc", "2e", 0.6589, 0.25, 0.4231], ["Co", "2e", 0.0118, 0.25, 0.5873], ["Co", "2e", 0.1502, 0.25, 0.961], ["Co", "2e", 0.6521, 0.25, 0.7056], ["P", "2e", 0.2239, 0.25, 0.4092], ["P", "2e", 0.2771, 0.25, 0.75], ["P", "2e", 0.7809, 0.25, 0.9263]], "relaxed_in": "r²SCAN", "before_relaxation": {"source": "a calculated one from the Alexandria database", "space_group": "P2_1/m", "cell": {"a": 6.239, "b": 3.702, "c": 10.724, "beta": 90.14}, "sites": [["Sc", "2e", 0.013, 0.25, 0.2047], ["Sc", "2e", 0.5174, 0.25, 0.1232], ["Sc", "2e", 0.6553, 0.25, 0.4232], ["Co", "2e", 0.01, 0.25, 0.5886], ["Co", "2e", 0.1497, 0.25, 0.9603], ["Co", "2e", 0.6517, 0.25, 0.7057], ["P", "2e", 0.2206, 0.25, 0.4122], ["P", "2e", 0.2766, 0.25, 0.749], ["P", "2e", 0.7793, 0.25, 0.9251]]}}, "notes_on_the_results": {"notes": ["Through its 5 P, Sc1 shares edges with 5 Sc and 7 Co, and corners with 11 Sc (Sc–P–Sc 124 to 138°) and 5 Co. Through its 5 P, Sc2 shares edges with 7 Sc and 5 Co, and corners with 8 Sc (Sc–P–Sc 135 to 140°) and 8 Co. Through its 5 P, Sc3 shares edges with 6 Sc and 6 Co, and corners with 7 Sc (Sc–P–Sc 124 to 140°) and 9 Co. Through its 4 P, Co1 shares edges with 5 Sc and 3 Co, and corners with 8 Sc and 8 Co (Co–P–Co 104 to 146°). Through its 4 P, Co2 shares edges with 6 Sc and 2 Co, and corners with 9 Sc and 7 Co (Co–P–Co 111 to 124°). Through its 4 P, Co3 shares edges with 7 Sc and 1 Co, and corners with 5 Sc and 11 Co (Co–P–Co 104 to 146°).", "The crystal lies 25 meV per atom above another structure of this formula, one from the Materials Project in space group Pnma. That structure has a formation energy of −1.150 eV per atom and 13.7 Å³ per atom, and is listed with 12 atoms in its primitive cell. On its own mesh of k-points, that structure's gap is zero in r²SCAN (a full calculation may find another magnetic order, and a gap that differs by about 1 eV). The Materials Project or the COD lists a sample in that space group."]}, "run_times": {"relaxation_and_ground_state": ["The learned potential PET-OMat, first guess at the structure, which DFT may not use (18 atoms): 13 s on 4 vCPUs (AMD EPYC).", "r²SCAN single point (18 atoms, 40 k-points, spin-polarised): 48 s on 4 vCPUs (Intel Xeon).", "r²SCAN single point, 37 runs: from 11 s (18 atoms, 180 k-points, light settings) to 5.5 min (36 atoms, 96 k-points, spin-polarised, light settings) on 16 vCPUs, summing to 42 min.", "r²SCAN relaxation, 3 runs (spin-polarised): from 38 s (18 atoms, 150 k-points, 5 steps) to 1.8 min (36 atoms, 75 k-points, 7 steps) on 16 vCPUs (Intel Xeon), summing to 3.8 min.", "r²SCAN single point, 2 runs (spin-polarised, light settings): 88 s (36 atoms, 96 k-points) and 12 min (18 atoms, 180 k-points) on 16 vCPUs (Intel Xeon).", "r²SCAN single point with band energies (18 atoms, 336 k-points, bands at 261 k-points, spin-polarised): 1.8 min on 16 vCPUs (Intel Xeon).", "Together these used 16 vCPU-hours."]}}